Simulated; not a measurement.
{"formula": "Cs5Nb2S4Cl9", "space_group": "Immm", "property": "spin–orbit splittings at the band edges", "method": {"name": "r²SCAN with spin–orbit coupling", "program": "dft", "known_error": "In our tests on 11 semiconductors with no atom heavier than tellurium, r²SCAN's split-off energies were typically 5% under the measured ones (in Carrier and Wei, arXiv:cond-mat/0403409), while its gaps are usually too narrow, and its spin splittings have had only one test against measurement (Sakano et al., arXiv:1205.3005)."}, "notes": ["The bands, and so the gap, were made self-consistent with spin–orbit coupling, with no atom moved.", "The crystal has an inversion, which with time reversal keeps every level twofold, so no band's spins are split.", "Coordinates of k are in the reciprocal axes of the conventional cell.", "The remaining notes are on the crystal's structure and ground state.", "The gap in r²SCAN+rVV10 is typically 20 to 30% too narrow, by our tests."], "structure": {"cell": {"a": 7.167, "b": 10.336, "c": 16.25}, "sites": [["Cs", "2a", 0, 0, 0], ["Cs", "8l", 0, 0.2798, 0.3369], ["Nb", "4j", 0.5, 0, 0.4106], ["S", "8n", 0.2475, 0.4029, 0], ["Cl", "2b", 0, 0.5, 0.5], ["Cl", "8l", 0, 0.254, 0.1295], ["Cl", "8m", 0.2596, 0, 0.2962]], "relaxed_in": "r²SCAN+rVV10", "starting_structure": "a calculated one from the Materials Project"}, "values": {"r²SCAN_gap_without_the_coupling_eV": 1.89, "r²SCAN_gap_with_the_coupling_eV": 1.88, "valence_top_at": "zone-boundary point k = (0.5, 0.5, 0)", "conduction_bottom_at": "zone-boundary point k = (0.5, 0.5, 0)", "valence_spin_splitting_meV": 0, "valence_spin_splitting_coefficient_α_eV_Å": 0, "conduction_spin_splitting_meV": 0, "conduction_spin_splitting_coefficient_α_eV_Å": 0}, "ground_state": {"method": "r²SCAN+rVV10", "program": "dft", "energy_above_hull_meV_per_atom": 0, "magnetic_order": "none"}, "notes_on_the_results": {"notes": ["Without the coupling, neither edge is a threefold level that lies clear of the other bands, so no split-off energy is given."]}, "run_times": {"this_property": ["r²SCAN single point, 2 runs (20 atoms): 14 s (24 k-points) and 35 s (72 k-points) on 4 vCPUs (AMD EPYC).", "r²SCAN single point with band energies, 2 runs (20 atoms, 24 k-points): 12 s (bands at 24 k-points) and 25 s (bands at 35 k-points) on 16 vCPUs (AMD EPYC).", "r²SCAN+SOC single point with band energies (20 atoms, 24 k-points, with a search for the band edges over many further k-points): 30 s on 16 vCPUs (AMD EPYC).", "Together these used 21 vCPU-minutes."]}}